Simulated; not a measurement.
{"formula": "ZrV2Ga4", "space_group": "I4/mmm", "property": "altermagnetism and spin splitting", "method": {"name": "r²SCAN", "program": "dft", "known_error": "Its classing of a given order agreed with a second analysis for all 137 antiferromagnets in our tests, so it is as sure as the calculated order and structure."}, "caution": "The crystal's structure or ground state is in some doubt; see the notes after the results.", "values": {"is_altermagnet": false, "largest_spin_moment_within_a_sphere_μB": 1.43}, "structure": {"cell": {"a": 6.453, "c": 5.219}, "sites": [["Zr", "2a", 0, 0, 0], ["V", "4d", 0, 0.5, 0.25], ["Ga", "8h", 0.3032, 0.3032, 0]], "relaxed_in": "r²SCAN", "starting_structure": "a calculated one from the Materials Project"}, "ground_state": {"method": "r²SCAN", "program": "dft", "energy_above_hull_meV_per_atom": 0, "magnetic_order": "antiferromagnetic"}, "notes_on_the_results": {"notes": ["In the calculated order, spins are opposed in all of the V–V pairs at 2.61 Å. The real crystal's pattern can be another.", "It isn't an altermagnet, since a translation takes one spin's atoms to the other's, which makes the two spins' bands the same at every k-point. None of the orders that were searched is one.", "The remaining notes are on the crystal's structure and ground state.", "Only some starts reach its moments, and DFT often gives such a metal moments that the real one lacks, so this one's may not be real."]}}